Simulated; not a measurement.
{"formula": "BeZnSi2P4", "space_group": "I-4", "property": "point defect", "of": {"defect": "Li on Be's site"}, "method": {"name": "r²SCAN supercell at one k-point, searched from several starting structures in PBEsol, corrected for its size, and set against HSE06's band edges", "program": "VASP 6.6.1, with our DFT code for the band edges and the permittivity, and pydefect 0.10.1 for the correction", "known_error": "Twenty-four acceptors' levels were 0.26 eV from measured ones on average, and mostly too deep; formation energies were 0.5 eV off for Schottky and Frenkel pairs, nearly all in halides, and a like calculation of neutral oxygen vacancies was 0.8 eV off."}, "notes": ["Charges from +1 to −1 were calculated, in a supercell of 48 atoms whose images lie 9.8 Å apart. There, at one mean-value k-point, away from Γ, VASP relaxed eight defect structures with PBEsol, and then, with r²SCAN, the best at each charge that the defect held. A relaxation stops, often at its first step in the second functional, once it is predicted to gain under 4 meV more in the first or 8 meV in the second, and that gain is counted. One that runs out of steps may have up to 50 meV left. The size correction (after Kumagai and Oba) uses a static permittivity of 10.5 to 10.8 by axis.", "Only the nearest neighbours are listed, so longer bonds may be left out.", "The remaining notes are on the crystal's structure and ground state.", "The gap in r²SCAN is typically 20 to 30% too narrow, by our tests."], "values": {"host_band_gap_eV": 1.97, "stable_charges": [0, -1], "transition_levels": [{"charges": "0/-1", "above_valence_band_eV": 0.07, "below_conduction_band_eV": 1.9, "kind": "shallow acceptor"}], "formation_energy_with_fermi_level_at_valence_band_top_eV": {"0": 1.52, "-1": 1.59}, "formation_energy_with_fermi_level_in_mid_gap_eV": 0.6, "growth_for_these_energies": {"favours_the_defect": "most", "chemical_potentials_from_elements_at_0_K_eV": {"Li": -1.27, "Be": -1.22}, "in_equilibrium_with": ["the phases into which the crystal would decompose, in its place", "solid BeSiP₂ from the Materials Project", "solid SiP from the Materials Project", "solid Li₂SiP₂ from OQMD", "solid Li₃Si₃P₇ from OQMD"]}}, "structure": {"cell": {"a": 5.242, "c": 10.356}, "sites": [["Be", "2a", 0, 0, 0], ["Zn", "2c", 0, 0.5, 0.25], ["Si", "2b", 0, 0, 0.5], ["Si", "2d", 0, 0.5, 0.75], ["P", "8g", 0.2372, 0.2519, 0.8803]], "relaxed_in": "r²SCAN", "starting_structure": "a calculated one from the Open Quantum Materials Database"}, "ground_state": {"method": "r²SCAN", "program": "our DFT code", "energy_above_hull_meV_per_atom": 10, "magnetic_order": "none"}, "notes_on_the_results": {"notes": ["Aligned by the mean electrostatic potential, HSE06's valence-band top lies 0.33 eV below r²SCAN's, and its conduction-band bottom 0.07 eV above r²SCAN's, whose gap is 1.58 eV with the supercell's settings. Unless it is said below, a deep level stays put while those edges move, so its depth changes by that edge's shift.", "The level (0/−1) is shallow: no deeper state of its hole was found by a search that began in PBEsol, and a hydrogen-like model with a calculated band mass of 0.57 free-electron masses binds it by roughly 0.069 eV.", "At a charge of −1, it has 4 P at 2.34 Å, where Be had 4 P at 2.20 Å.", "These energies put the crystal 10 meV per atom above its competing phases of other formulas, which is within the functional's error, so it is taken as level with them, which narrows the chemical potentials' range or fixes them.", "With the Fermi level less than 0.38 eV below the conduction-band bottom its energy is below zero, so it would form until it had pushed the Fermi level back."]}, "run_times": {"this_property": ["Our DFT code, r²SCAN single point (8 atoms, 75 k-points): 6 s on 4 vCPUs (AMD EPYC).", "Our DFT code, HSE06 single point with band energies (8 atoms, 75 k-points, bands at 4 k-points): 61 s on 16 vCPUs (AMD EPYC).", "Our DFT code, r²SCAN single point with band energies (8 atoms, 128 k-points, bands at 4 k-points): 9 s on 4 vCPUs (AMD EPYC).", "Our DFT code, r²SCAN DFPT Γ-point phonons, permittivity and Born charges with their ground state (8 atoms, 5×5×5 k-mesh, further k-points of its own for the field's response): 15 s on 16 vCPUs (AMD EPYC).", "pydefect, finite-size charge corrections, 7 runs: 2 to 3 s each on 4 vCPUs (AMD EPYC), summing to 17 s.", "Its runs, timed or not, include those on the perfect crystal, and any on an element, but not those behind its hull of competing phases."]}}